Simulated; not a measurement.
{"material": "amorphous Si₃₀Ta₂₆Hf₂₅Ti₁₉ oxide", "family": "amorphous high-κ oxides", "design": {"base": "Hf", "second": "Ti", "second_percent": 19, "third": "Si", "third_percent": 30, "fourth": "Ta", "fourth_percent": 26, "nitrogen": 0}, "nominal_atomic_percent": {"Hf": 7.99, "O": 68.05, "Si": 9.58, "Ta": 8.31, "Ti": 6.07}, "method": "The learned potential PET-MAD-S 1.6 cooled 6 melts of about 98 atoms (starting temperature 4200 to 4500 K) at 93 to 99 K/ps, with its pressure corrected to DFT's, to 45% of their starting temperature, and then to 300 K in a few ps. r²SCAN+rVV10 then relaxed each glass's atoms and volume at 0 K. Springs kept the hot anions from pairing. So fast a quench leaves more disorder than a real glass has, and the composition may really crystallise or unmix. VASP then calculated the cells in r²SCAN+rVV10 at one k-point, without spin. A cell counts as relaxed if no force is over 0.15 eV/Å. A learned potential proposes how the ions follow a strain or a field, and directions in which it slides are pinned. That can leave one cell's modulus a fifth too high. The moduli are Voigt's averages, an upper bound. Neighbours are counted within 1.32 times the cation's usual distance to its three nearest anions, and their means are over the cations. The mean bond length averages each kind of bond's median. The formation energy is from the elements' crystals and molecules, whose runs had their own cutoff and k-meshes, with no correction. The electrons' responses are plain r²SCAN's. The spectrum is of independent electrons on a finer mesh, with the empty bands raised by HSE06's shift. Tauc's line is fitted where α is 30,000 to 200,000 per cm, and no gap is given where it ends well below the cells' lowest transitions. The index is at 633 nm, from ε∞ in a finite field, with that spectrum's dispersion.", "check_against_measurements": {"summary": "Against measurements on dense films and bulk glasses of oxides and oxynitrides, this method's mean error, and its root-mean-square error in a change, were: density 1% low and 5% (45 cases); Young's modulus 18% low and 21% (29 cases); index 1% high and 3% (34 cases); dielectric constant κ 3% low and 37% (76 cases); Tauc gap 13% low and 23% (31 cases, and 1 with no value). Over amorphous materials of all sorts, they were 1% high and 2% for 50 bond lengths, and 1% high and 13% for 53 coordination numbers. No formation energy or thermal conductivity was compared.", "properties": {"density": {"bar": "met", "least_change_taken_as_resolved": "12%"}, "Young's modulus": {"bar": "missed, with an error in a change of 21% (23% among films), against a bar of 11% and 64% for predicting no change", "least_change_taken_as_resolved": "26%"}, "refractive index": {"bar": "missed, with an error in a change of 4.1% among films, against a bar of 3.5% and 19% for predicting no change", "least_change_taken_as_resolved": "7%"}, "dielectric constant κ": {"bar": "missed, with an error in a change of 37% (45% among films), against a bar of 15% and 90% for predicting no change", "least_change_taken_as_resolved": "57%"}, "Tauc gap": {"bar": "missed, with an error in a change of 23%, against a bar of 9% and 39% for predicting no change", "least_change_taken_as_resolved": "26%"}, "mean bond length": {"bar": "missed, with an error in a change of 2.7% among films, against a bar of 2% and 22% for predicting no change", "least_change_taken_as_resolved": "4%"}, "mean coordination number": {"bar": "missed, with an error in a change of 13% (15% among films), against a bar of 10% and 69% for predicting no change", "least_change_taken_as_resolved": "17%"}}}, "density_g_per_cm3": {"mean": 5.747, "standard_error": 0.059, "cells": 6}, "youngs_modulus_gpa": {"mean": 85.619, "standard_error": 3.158, "cells": 5}, "refractive_index": {"mean": 1.957, "standard_error": 0.01, "cells": 4}, "static_dielectric_constant": {"mean": 13.274, "standard_error": 0.572, "cells": 4}, "tauc_gap_ev": {"mean": 4.554, "standard_error": 0.019, "cells": 4}, "mean_coordination": {"mean": 5.165, "standard_error": 0.028, "cells": 6}, "mean_bond_length_angstrom": {"mean": 1.907, "standard_error": 0.007, "cells": 6}, "formation_energy_ev_per_atom": {"mean": -3.197, "standard_error": 0.005, "cells": 6}, "reuss_lower_bound_on_youngs_modulus_gpa": 71.097, "neighbours": {"Hf": {"O": {"number": 6.085, "median_distance_angstrom": 2.102}}, "O": {"Hf": {"number": 0.715, "median_distance_angstrom": 2.102}, "Si": {"number": 0.578, "median_distance_angstrom": 1.627}, "Ta": {"number": 0.665, "median_distance_angstrom": 1.945}, "Ti": {"number": 0.47, "median_distance_angstrom": 1.9}}, "Si": {"O": {"number": 4.053, "median_distance_angstrom": 1.627}}, "Ta": {"O": {"number": 5.542, "median_distance_angstrom": 1.945}}, "Ti": {"O": {"number": 5.222, "median_distance_angstrom": 1.9}}}, "spectrum": {"note": "Near and below the gap it includes the defect states that so fast a quench leaves.", "photon_energy_ev": [3.6, 4.1, 4.6, 5.1, 5.6, 6.1, 6.6, 7.1, 7.6], "epsilon_2": [0.0, 0.001, 0.042, 0.447, 1.365, 2.254, 3.09, 3.595, 3.83]}, "notes_on_the_results": {"remarks": ["Cell 2 gave no elastic constants. They came out unstable, which this method's noise can cause.", "HSE06's highest filled and lowest empty levels at Γ, which may be a defect's, lie 4.39, 4.12, 4.46, 4.65 eV apart in the cells. It puts the six levels on each side of the gap 1.24 eV further apart, on average, than r²SCAN does.", "Tauc's line is fitted to the cells' mean r²SCAN spectrum of independent electrons, raised by that much, where α is 30,000 to 200,000 cm⁻¹. α first reaches 10,000 cm⁻¹ at 4.75 eV and 100,000 cm⁻¹ at 5.40 eV.", "The cells' own indices are 1.949, 1.979, 1.968, 1.932, and those cells' mean density is 5.814 g/cm³."]}, "run_times": ["melt and quench on the learned potential PET-MAD-S 1.6 (with VASP's single points, to correct its pressure), 6 runs (97 to 100 atoms): 5,019 to 12,192 s each on 4 vCPUs (AMD EPYC, Intel Xeon).", "r²SCAN+rVV10 relaxation in VASP, 6 runs (97 to 100 atoms): 494 to 3,596 s each on 16 vCPUs (AMD EPYC, Intel Xeon).", "r²SCAN response to a field in VASP, 4 runs (97 to 100 atoms): 1,080 to 2,137 s each on 16 vCPUs (AMD EPYC, Intel Xeon).", "r²SCAN+rVV10 force constants in VASP, 4 runs (97 to 100 atoms): 619 to 764 s each on 16 vCPUs (AMD EPYC, Intel Xeon).", "r²SCAN+rVV10 elastic constants in VASP, 5 runs (97 to 100 atoms): 1,121 to 1,490 s each on 16 vCPUs (AMD EPYC, Intel Xeon).", "HSE06 levels in VASP, 4 runs (97 to 100 atoms): 220 to 400 s each on 16 vCPUs (AMD EPYC).", "r²SCAN optical spectrum in VASP, 4 runs (97 to 100 atoms): 636 to 907 s each on 16 vCPUs (AMD EPYC, Intel Xeon).", "r²SCAN+rVV10 elastic constants in VASP, with no result: 1,452 s on 16 vCPUs (AMD EPYC)."]}